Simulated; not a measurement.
{"material": "P6₃/mmc MnAs(10-10) on I4/mcm Co₂B(211)", "family": "joints between two conductors", "design": {"substrate": "Co2B", "film": "MnAs", "fit": 1}, "method": "One abrupt interface between two stoichiometric slabs in vacuum, at 0 K, with the film strained to the substrate. Indices are on the axes of each space group's standard setting. Each crystal was relaxed beforehand in r²SCAN+rVV10 in VASP. The learned potential PET-MAD ranked its faces and endings, and with D3 chose the arrangement, and but for magnetic metals and some other magnets set the film's thinning and inner displacements and each slab's far face, which DFT holds as they are. r²SCAN+rVV10 in our DFT code (PAW, 480 eV, dipole correction) relaxed up to 6 Å on each side of the interface, and the same atoms of each slab alone, for up to three pairs of endings. The values are those of the pair with the highest work of separation less the cost of its two cuts, which is the potential's less what the bare slabs gain in DFT.", "check_against_measurements": {"summary": "The works were compared with published values for 30 pairs. The 6 pairs of solid elements, whose values rest on estimated surface energies, were 0.27 J/m² off (root mean square), but the 24 of a metal on a carbide, nitride or boride, mostly measured as liquid drops and then raised by 28% (the median by which the solid metals' calculated surface energies exceed their liquids' measured surface tensions), were 1.3 J/m² too high on average, and their differences hardly beat predicting none (1.15 against 1.26 J/m²). The work functions of 41 faces, nearly all of elements, were 0.31 eV off, and 0.11 eV too low on average. Works between other compounds, and the distance, are unchecked. About a fifth of the library was added after this comparison: most of its magnets, ordered alloys and semimetals, every crystal of over 24 atoms, and those with Pr, Nd or a noble gas.", "properties": {"work of separation": {"bar": "missed, with an error in a change of 1.18 J/m², against a bar of 0.45 and 1.44 for predicting no change", "least_change_taken_as_resolved": "1.45 J/m²"}, "contact potential": {"bar": "missed, with an error in a change of 0.41 eV, against a bar of 0.30 and 0.82 for predicting no change", "least_change_taken_as_resolved": "0.45 eV"}}}, "warnings": ["r²SCAN often makes a magnetic metal's moments too large, as it may MnAs's.", "Only one relative direction of the two magnets' spins was tried, with their net moments parallel.", "Nothing tests how far the two crystals would react in time, or whether this interface could be grown. Other faces, endings or oxygen contents can give very different values."], "caution": "Some of these results are doubtful; see the notes after them.", "substrate": {"formula": "Co2B", "space_group": "I4/mcm", "lattice_lengths_A": [4.914, 4.914, 4.244], "face": "(211)", "cells_in_the_ending": 1, "outer_planes_before_relaxing": "CoB, Co₂ at 0.5 Å, CoB at 0.9 Å, CoB at 2.0 Å", "on_the_relaxed_bare_face": "each element's outermost atom lies at a depth of 0.0 Å for B and 0.2 Å for Co", "bare_work_function_eV": 5.02}, "film": {"formula": "MnAs", "space_group": "P6_3/mmc", "lattice_lengths_A": [3.736, 3.736, 5.686], "face": "(10-10)", "cells_in_the_ending": 1, "outer_planes_before_relaxing": "As, Mn₂ at 1.1 Å, As at 2.2 Å", "on_the_relaxed_bare_face": "each element's outermost atom lies at a depth of 0.0 Å for As and 1.2 Å for Mn", "note": "The lattice lengths are the unstrained crystal's, and the bare levels the strained film's.", "bare_work_function_eV": 5.0}, "fit": "4 cells of MnAs(10-10) on 3 of Co₂B(211), with [1-21-3] along [01-1], in 78.8 Å² and 172 atoms; the film is strained by −2.8% and −4.6% in the plane and +4.1% along its normal", "values": {"work_of_separation_J_per_m2": 2.6, "shortest_distance_across_A": 2.2, "contact_potential_eV": -0.02}, "standard_errors": {}, "definitions": {"work_of_separation_J_per_m2": "The energy to part the interface into two relaxed slabs, with the film still strained.", "shortest_distance_across_A": "The shortest distance between an atom of the substrate and one of the film.", "contact_potential_eV": "The film's work function less the substrate's, on the bare faces that join."}, "search": ["the learned potential PET-MAD, with D3's dispersion, relaxed 32 placings, and has a work of separation of 2.70 J/m² for this one", "Co₂B ends, before relaxing and in one cell of its face, in CoB, Co₂ at 0.5 Å, CoB at 0.9 Å, CoB at 2.0 Å", "MnAs ends, before relaxing and in one cell of its face, in As, Mn₂ at 1.1 Å, As at 2.2 Å", "the potential has no spin, and was given Ni in place of Co and V in place of Mn", "in the search, ferromagnetic Co₂B kept its bulk's structure throughout", "in the search, magnetic MnAs kept its bulk's structure throughout"], "other_endings": [], "bonding": "shortest distance across 2.20 Å (Mn–B, the film's atom first); contacts within 1.17 times their covalent radii and 0.7 Å of both atoms' shortest: Mn–B 7.6 per nm² at 2.20–2.31 Å, As–Co 17.8 per nm² at 2.26–2.71 Å, As–B 1.3 per nm² at 2.28 Å, Mn–Co 20.3 per nm² at 2.48–3.07 Å", "magnetism": ["bulk MnAs is ferromagnetic, with 3.8 µB on Mn and 3.6 µB for each formula unit, which came lowest from 6 collinear starts in VASP's r²SCAN before it was relaxed, by 61 meV for each magnetic atom; longer and non-collinear orders weren't tried, and the real crystal's may differ", "in our DFT code's spheres, which differ from VASP's, its magnetic atoms nearest the interface have 3.2 to 3.6 µB on Mn, against 3.7 µB on Mn at the bare face; inside the slab they have 3.5 µB on Mn", "with spins started as in the bulk, the joined cell has 207.2 µB, and its parts 215.5"], "moments_of_the_structures_atoms_bohr_magnetons": [-0.11, 1.93, 1.65, 1.4, 1.55, -0.09, -0.07, 1.41, 1.37, 1.41, 1.4, -0.07, -0.07, 1.42, 1.41, 1.41, 1.41, -0.07, -0.07, 1.42, 1.41, 1.46, 1.41, -0.07, -0.06, 1.4, 1.39, 1.32, 1.35, -0.06, -0.07, 1.42, 0.73, 1.66, 1.35, -0.1, -0.11, 1.93, 1.65, 1.4, 1.55, -0.09, -0.07, 1.41, 1.37, 1.41, 1.41, -0.07, -0.07, 1.43, 1.42, 1.41, 1.4, -0.07, -0.07, 1.43, 1.4, 1.45, 1.42, -0.07, -0.07, 1.45, 1.37, 1.35, 1.37, -0.06, -0.07, 1.48, 0.81, 1.31, 1.85, -0.08, -0.11, 1.93, 1.64, 1.4, 1.54, -0.09, -0.07, 1.41, 1.36, 1.41, 1.4, -0.08, -0.07, 1.42, 1.41, 1.41, 1.39, -0.07, -0.06, 1.43, 1.4, 1.38, 1.44, -0.07, -0.07, 1.41, 1.46, 1.49, 1.26, -0.07, -0.07, 1.4, 0.87, 1.3, 1.48, -0.12, -0.21, 3.68, 3.69, -0.16, -0.17, 3.5, 3.5, -0.15, -0.16, 3.39, 3.37, -0.18, -0.17, 3.38, 3.04, -0.06, -0.21, 3.69, 3.68, -0.16, -0.17, 3.51, 3.5, -0.15, -0.16, 3.45, 3.36, -0.14, -0.17, 3.04, 3.6, -0.08, -0.2, 3.68, 3.69, -0.16, -0.17, 3.5, 3.51, -0.16, -0.15, 3.46, 3.47, -0.18, -0.17, 3.64, 3.52, -0.06, -0.2, 3.68, 3.68, -0.16, -0.17, 3.51, 3.5, -0.17, -0.15, 3.32, 3.47, -0.13, -0.17, 3.44, 3.25, -0.05], "structure": {"cell_A": [[-0.754, 6.449, 0.0], [-12.214, 0.0, 0.0], [0.0, 0.0, 38.4]], "symbols": "B Co Co Co Co B B Co Co Co Co B B Co Co Co Co B B Co Co Co Co B B Co Co Co Co B B Co Co Co Co B B Co Co Co Co B B Co Co Co Co B B Co Co Co Co B B Co Co Co Co B B Co Co Co Co B B Co Co Co Co B B Co Co Co Co B B Co Co Co Co B B Co Co Co Co B B Co Co Co Co B B Co Co Co Co B B Co Co Co Co B As Mn Mn As As Mn Mn As As Mn Mn As As Mn Mn As As Mn Mn As As Mn Mn As As Mn Mn As As Mn Mn As As Mn Mn As As Mn Mn As As Mn Mn As As Mn Mn As As Mn Mn As As Mn Mn As As Mn Mn As As Mn Mn As", "substrate_atoms": 108, "positions_from_the_learned_potential_A": [[-7.24, 3.12, 6.96], [-5.1, 6.1, 7.12], [-5.2, 3.43, 7.44], [-6.31, 1.29, 7.46], [-7.17, 5.07, 7.78], [-4.27, 1.6, 7.94], [-5.38, 0.07, 8.91], [-7.31, 3.05, 9.07], [-7.41, 0.37, 9.39], [-5.2, 4.69, 9.41], [-5.31, 2.02, 9.73], [-7.24, 4.99, 9.89], [-8.34, 3.47, 10.86], [-6.2, 6.44, 11.02], [-6.31, 3.77, 11.34], [-7.41, 1.64, 11.36], [-8.27, 5.41, 11.68], [-5.38, 1.94, 11.84], [-6.48, 0.42, 12.81], [-8.41, 3.39, 12.97], [-4.45, 0.72, 13.29], [-6.31, 5.03, 13.31], [-6.41, 2.36, 13.63], [-8.34, 5.34, 13.79], [-5.38, 3.81, 14.77], [-6.55, 0.34, 14.93], [-7.41, 4.12, 15.24], [-4.45, 1.98, 15.26], [-5.31, 5.76, 15.58], [-6.48, 2.29, 15.74], [-7.59, 0.76, 16.72], [-5.45, 3.74, 16.88], [-5.55, 1.07, 17.19], [-7.41, 5.38, 17.22], [-7.52, 2.71, 17.53], [-5.38, 5.69, 17.69], [-3.17, 3.12, 6.96], [-1.02, 6.1, 7.12], [-1.13, 3.43, 7.44], [-2.24, 1.29, 7.46], [-3.1, 5.07, 7.78], [-0.2, 1.6, 7.94], [-1.31, 0.07, 8.91], [-3.24, 3.05, 9.07], [-3.34, 0.37, 9.39], [-1.13, 4.69, 9.41], [-1.24, 2.02, 9.73], [-3.17, 4.99, 9.89], [-4.27, 3.47, 10.86], [-2.13, 6.44, 11.02], [-2.24, 3.77, 11.34], [-3.34, 1.64, 11.36], [-4.2, 5.41, 11.68], [-1.31, 1.94, 11.84], [-2.41, 0.42, 12.81], [-4.34, 3.39, 12.97], [-0.38, 0.72, 13.29], [-2.24, 5.03, 13.31], [-2.34, 2.36, 13.63], [-4.27, 5.34, 13.79], [-1.31, 3.81, 14.77], [-2.48, 0.34, 14.93], [-3.34, 4.12, 15.24], [-0.38, 1.98, 15.26], [-1.24, 5.76, 15.58], [-2.41, 2.29, 15.74], [-3.52, 0.76, 16.72], [-1.38, 3.74, 16.88], [-1.48, 1.07, 17.19], [-3.34, 5.38, 17.22], [-3.45, 2.71, 17.53], [-1.31, 5.69, 17.69], [-11.31, 3.12, 6.96], [-9.17, 6.1, 7.12], [-9.27, 3.43, 7.44], [-10.38, 1.29, 7.46], [-11.24, 5.07, 7.78], [-8.34, 1.6, 7.94], [-9.45, 0.07, 8.91], [-11.38, 3.05, 9.07], [-11.48, 0.37, 9.39], [-9.27, 4.69, 9.41], [-9.38, 2.02, 9.73], [-11.31, 4.99, 9.89], [-12.41, 3.47, 10.86], [-10.27, 6.44, 11.02], [-10.38, 3.77, 11.34], [-11.48, 1.64, 11.36], [-12.35, 5.41, 11.68], [-9.45, 1.94, 11.84], [-10.55, 0.42, 12.81], [-12.48, 3.39, 12.97], [-8.52, 0.72, 13.29], [-10.38, 5.03, 13.31], [-10.49, 2.36, 13.63], [-12.41, 5.34, 13.79], [-9.45, 3.81, 14.77], [-10.62, 0.34, 14.93], [-11.48, 4.12, 15.24], [-8.52, 1.98, 15.26], [-9.38, 5.76, 15.58], [-10.55, 2.29, 15.74], [-11.66, 0.76, 16.72], [-9.52, 3.74, 16.88], [-9.63, 1.07, 17.19], [-11.48, 5.38, 17.22], [-11.59, 2.71, 17.53], [-9.45, 5.69, 17.69], [-11.95, 1.94, 31.44], [-1.98, 1.54, 30.32], [-0.74, 3.95, 30.32], [-1.74, 5.97, 29.19], [-1.36, 2.75, 28.07], [-0.36, 0.73, 26.95], [-11.33, 3.15, 26.95], [-12.33, 5.16, 25.83], [-11.95, 1.94, 24.7], [-1.98, 1.54, 23.58], [-0.74, 3.95, 23.58], [-1.74, 5.97, 22.46], [-1.36, 2.75, 21.34], [-0.36, 0.73, 20.21], [-11.33, 3.15, 20.21], [-12.33, 5.16, 19.09], [-2.98, 3.55, 31.44], [-5.22, 3.15, 30.32], [-3.98, 5.57, 30.32], [-4.22, 1.13, 29.19], [-4.6, 4.36, 28.07], [-3.6, 2.34, 26.95], [-2.36, 4.76, 26.95], [-2.6, 0.33, 25.83], [-2.98, 3.55, 24.7], [-5.22, 3.15, 23.58], [-3.98, 5.57, 23.58], [-4.22, 1.13, 22.46], [-4.6, 4.36, 21.34], [-3.6, 2.34, 20.21], [-2.36, 4.76, 20.21], [-2.6, 0.33, 19.09], [-6.22, 5.16, 31.44], [-8.46, 4.76, 30.32], [-6.47, 0.73, 30.32], [-7.47, 2.75, 29.19], [-7.84, 5.97, 28.07], [-6.84, 3.95, 26.95], [-5.6, 6.37, 26.95], [-5.84, 1.94, 25.83], [-6.22, 5.16, 24.7], [-8.46, 4.76, 23.58], [-6.47, 0.73, 23.58], [-7.47, 2.75, 22.46], [-7.84, 5.97, 21.34], [-6.84, 3.95, 20.21], [-5.6, 6.37, 20.21], [-5.84, 1.94, 19.09], [-8.71, 0.33, 31.44], [-11.71, 6.37, 30.32], [-9.71, 2.34, 30.32], [-10.71, 4.36, 29.19], [-10.33, 1.13, 28.07], [-10.09, 5.57, 26.95], [-8.09, 1.54, 26.95], [-9.09, 3.55, 25.83], [-8.71, 0.33, 24.7], [-11.71, 6.37, 23.58], [-9.71, 2.34, 23.58], [-10.71, 4.36, 22.46], [-10.33, 1.13, 21.34], [-10.09, 5.57, 20.21], [-8.09, 1.54, 20.21], [-9.09, 3.55, 19.09]], "relaxed_positions_A": [[-7.24, 3.12, 6.96], [-5.1, 6.1, 7.12], [-5.2, 3.43, 7.44], [-6.31, 1.29, 7.46], [-7.17, 5.07, 7.78], [-4.27, 1.6, 7.94], [-5.38, 0.07, 8.91], [-7.31, 3.05, 9.07], [-7.41, 0.37, 9.39], [-5.2, 4.69, 9.41], [-5.31, 2.02, 9.73], [-7.24, 4.99, 9.89], [-8.34, 3.47, 10.86], [-6.2, 6.44, 11.02], [-6.31, 3.77, 11.34], [-7.41, 1.64, 11.36], [-8.27, 5.41, 11.68], [-5.38, 1.94, 11.84], [-6.48, 0.42, 12.81], [-8.4, 3.39, 12.98], [-4.45, 0.72, 13.29], [-6.3, 5.03, 13.32], [-6.41, 2.37, 13.62], [-8.34, 5.34, 13.79], [-5.38, 3.78, 14.8], [-6.55, 0.34, 14.91], [-7.41, 4.13, 15.27], [-4.42, 1.96, 15.25], [-5.31, 5.74, 15.55], [-6.44, 2.31, 15.7], [-7.6, 0.69, 16.7], [-5.41, 3.75, 16.92], [-5.56, 1.0, 17.13], [-7.43, 5.29, 17.4], [-7.49, 2.67, 17.45], [-5.39, 5.71, 17.55], [-3.17, 3.12, 6.96], [-1.02, 6.1, 7.12], [-1.13, 3.43, 7.44], [-2.24, 1.29, 7.46], [-3.1, 5.07, 7.78], [-0.2, 1.6, 7.94], [-1.31, 0.07, 8.91], [-3.24, 3.05, 9.07], [-3.34, 0.37, 9.39], [-1.13, 4.69, 9.41], [-1.24, 2.02, 9.73], [-3.17, 4.99, 9.89], [-4.27, 3.47, 10.86], [-2.13, 6.44, 11.02], [-2.24, 3.77, 11.34], [-3.34, 1.64, 11.36], [-4.2, 5.41, 11.68], [-1.31, 1.94, 11.84], [-2.41, 0.42, 12.81], [-4.33, 3.39, 12.98], [-0.38, 0.72, 13.29], [-2.24, 5.03, 13.32], [-2.35, 2.37, 13.63], [-4.26, 5.34, 13.78], [-1.33, 3.79, 14.81], [-2.48, 0.34, 14.91], [-3.35, 4.12, 15.29], [-0.36, 1.99, 15.24], [-1.24, 5.76, 15.51], [-2.41, 2.31, 15.75], [-3.52, 0.75, 16.69], [-1.44, 3.76, 16.94], [-1.45, 1.12, 17.16], [-3.4, 5.39, 17.32], [-3.42, 2.65, 17.73], [-1.34, 5.76, 17.47], [-11.31, 3.12, 6.96], [-9.17, 6.1, 7.12], [-9.27, 3.43, 7.44], [-10.38, 1.29, 7.46], [-11.24, 5.07, 7.78], [-8.34, 1.6, 7.94], [-9.45, 0.07, 8.91], [-11.38, 3.05, 9.07], [-11.48, 0.37, 9.39], [-9.27, 4.69, 9.41], [-9.38, 2.02, 9.73], [-11.31, 4.99, 9.89], [-12.41, 3.47, 10.86], [-10.27, 6.44, 11.02], [-10.38, 3.77, 11.34], [-11.48, 1.64, 11.36], [-12.35, 5.41, 11.68], [-9.45, 1.94, 11.84], [-10.55, 0.42, 12.81], [-12.48, 3.4, 12.98], [-8.52, 0.72, 13.29], [-10.38, 5.03, 13.3], [-10.49, 2.38, 13.63], [-12.39, 5.36, 13.76], [-9.45, 3.82, 14.77], [-10.62, 0.37, 14.93], [-11.49, 4.13, 15.24], [-8.51, 1.98, 15.24], [-9.4, 5.79, 15.55], [-10.56, 2.31, 15.76], [-11.65, 0.81, 16.72], [-9.51, 3.82, 16.87], [-9.61, 1.16, 17.24], [-11.47, 5.44, 17.21], [-11.58, 2.71, 17.63], [-9.47, 5.82, 17.58], [-12.1, 1.82, 31.1], [-2.13, 1.41, 29.98], [-0.89, 3.83, 29.98], [-1.89, 5.85, 28.85], [-1.51, 2.62, 27.73], [-0.51, 0.61, 26.61], [-11.48, 3.03, 26.61], [-12.48, 5.04, 25.49], [-12.1, 1.82, 24.36], [-2.14, 1.39, 23.29], [-0.9, 3.85, 23.32], [-1.9, 5.83, 22.14], [-1.46, 2.61, 21.22], [0.37, 0.6, 19.02], [-11.4, 2.81, 20.44], [-12.53, 4.43, 19.02], [-3.13, 3.43, 31.1], [-5.38, 3.03, 29.98], [-4.13, 5.44, 29.98], [-4.38, 1.01, 28.85], [-4.75, 4.24, 27.73], [-3.75, 2.22, 26.61], [-2.51, 4.64, 26.61], [-2.76, 0.21, 25.49], [-3.13, 3.43, 24.36], [-5.39, 3.04, 23.25], [-4.1, 5.44, 23.32], [-4.43, 0.94, 22.18], [-4.82, 4.38, 21.1], [-3.67, 2.34, 20.34], [-2.62, 4.71, 19.85], [-2.34, 0.63, 19.19], [-6.37, 5.04, 31.1], [-8.62, 4.64, 29.98], [-6.62, 0.61, 29.98], [-7.62, 2.62, 28.85], [-7.99, 5.85, 27.73], [-7.0, 3.83, 26.61], [-5.75, 6.25, 26.61], [-6.0, 1.82, 25.49], [-6.37, 5.04, 24.36], [-8.57, 4.63, 23.28], [-6.66, 0.66, 23.28], [-7.6, 2.66, 22.06], [-8.02, 5.94, 21.05], [-7.21, 3.98, 19.81], [-5.67, 6.35, 19.69], [-5.59, 2.34, 18.95], [-8.86, 0.21, 31.1], [-11.86, 6.25, 29.98], [-9.86, 2.22, 29.98], [-10.86, 4.24, 28.85], [-10.48, 1.01, 27.73], [-10.24, 5.44, 26.61], [-8.24, 1.41, 26.61], [-9.24, 3.43, 25.49], [-8.86, 0.21, 24.36], [-11.9, 6.23, 23.32], [-9.83, 2.19, 23.21], [-10.79, 4.29, 22.2], [-10.41, 0.73, 21.12], [-10.14, 5.2, 19.61], [-7.62, 0.7, 18.95], [-9.39, 2.73, 18.97]], "largest_force_eV_per_A": 0.073}, "notes_on_the_results": {"warnings": ["The joined cell has rearranged, moving an atom of Mn in MnAs by 1.3 Å, and another search could end elsewhere."]}, "run_times": ["structure search with the learned potential PET-MAD and D3 (172 atoms): 114 s on 16 vCPUs (AMD EPYC).", "r²SCAN+rVV10 relaxation of a slab in our DFT code, 3 runs (172 atoms): 1,264 to 3,969 s each on 60 vCPUs (AMD EPYC, Intel Xeon).", "r²SCAN+rVV10 single point of a slab in our DFT code (172 atoms): 1,304 s on 60 vCPUs (Intel Xeon).", "r²SCAN+rVV10 relaxation of a slab in our DFT code, 2 runs (64 to 108 atoms): 338 to 1,246 s each on 16 vCPUs (Intel Xeon).", "r²SCAN+rVV10 single point of a slab in our DFT code (108 atoms): 7,664 s on 16 vCPUs (Intel Xeon).", "r²SCAN+rVV10 single point of a slab in our DFT code (64 atoms): 524 s on 16 vCPUs (Intel Xeon).", "r²SCAN+rVV10 relaxation of a slab in our DFT code, with no result as it stopped with an error, 6 runs: 825 to 1,058 s each on 16 vCPUs (Intel Xeon)."]}